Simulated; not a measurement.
{"formula": "Ni3IrCu2", "space_group": "Fddd", "property": "Mössbauer parameters", "of": {"nucleus": "193Ir"}, "method": {"name": "r²SCAN", "program": "dft", "known_error": "These runs use the DFT code's usual PAW data, as the ground state did."}, "notes": ["The hyperfine field rests on the calculated magnetic order, leaves out its orbital and dipolar parts, which can be as large, and isn't given as a value. It has hardly been tested at this nucleus, and may be several times off.", "Spin–orbit coupling is left out, which can move the gradients at and beside Ir. In our tests it moved some heavy elements' by next to nothing, and Bi's in Bi₂Se₃ by over half.", "The gradients are those of the magnetic state, whose order, uneven filling of the orbitals or slight distortion can give a site a gradient or an asymmetry that the structure's symmetry forbids.", "Where the asymmetry is near 1, the signs and Vzz's axis say little.", "The remaining notes are on the crystal's structure and ground state.", "The magnetic orders were compared without spin–orbit coupling, which is strong on Ir, and can change which is lowest.", "r²SCAN can give a metal moments that are too large, or that the real one lacks, and can choose the wrong order."], "values": {"sites": {"Ir": {"isomer_shift_mm_per_s": 0.88, "quadrupole_splitting_mm_per_s": 0.34, "Vzz_1e21_V_per_m2": 1.95, "asymmetry": 0.97, "Vzz_axis": "along c (towards a neighbouring Ni)", "contact_hyperfine_field_T": null}}}, "structure": {"origin_choice": 2, "cell": {"a": 5.07, "b": 7.215, "c": 15.138}, "sites": [["Ni", "8a", 0.125, 0.125, 0.125], ["Ni", "16g", 0.125, 0.125, 0.4574], ["Ir", "8b", 0.125, 0.125, 0.625], ["Cu", "16g", 0.125, 0.125, 0.2897]], "relaxed_in": "r²SCAN", "starting_structure": "a calculated one from the Alexandria database"}, "ground_state": {"method": "r²SCAN", "program": "dft", "energy_above_hull_meV_per_atom": 58, "magnetic_order": "ferromagnetic"}, "notes_on_the_results": {"notes": ["The parameters are for atoms at rest. Velocities are for the γ ray of 73 keV. The splitting has the sign of eQVzz, for the ground level's tabulated quadrupole moment Q of +751 mb (Stone, IAEA, INDC(NDS)-0833, 2021).", "At Ir the calculation gives a contact hyperfine field of −44.1 T, counted as positive along the crystal's net spin moment.", "By Löwdin's projections in the DFT code, Ir's d orbitals hold 8.15 electrons, and dxy + dx²−y² − (dxz + dyz)/2 − dz² is +0.06, with z along the axis of Vzz. These counts move charge from anions to cations, so they compare only between sites with like neighbours, and to about 0.03 electron. A positive imbalance makes Vzz more positive, but uneven p orbitals, which aren't counted, often outweigh it.", "The isomer shift is against Ir metal, from the density at the nucleus by a straight line that is fitted to the measured shifts of 7 sites. So few sites make the known error itself unsure, and five of them are complex ions, which we calculated in salts of our own choice."]}, "run_times": {"this_property": ["r²SCAN single point with electric field gradients (12 atoms, 1,296 k-points, spin-polarised): 86 s on 16 vCPUs (Intel Xeon).", "r²SCAN single point with electric field gradients on a coarser k-mesh as a check (12 atoms, 720 k-points, spin-polarised): 60 s on 16 vCPUs (Intel Xeon).", "r²SCAN single point (12 atoms, 720 k-points, spin-polarised): 87 s on 16 vCPUs (Intel Xeon).", "Together these used 62 vCPU-minutes."]}}